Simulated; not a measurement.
{"formula": "Sc2NiGeSi", "space_group": "C2/m", "property": "electric field gradients and quadrupole couplings", "method": {"name": "r²SCAN", "program": "our DFT code", "known_error": "In our tests on 74 crystals, none a known magnet or with a U, 83 quadrupole couplings lay typically 10% from the measured ones, but small ones can be far off, and in four salts with nearly degenerate d orbitals Fe's Mössbauer splittings were mostly 1.6 to 3 times too large."}, "notes": ["The gradients are for atoms at rest. Vzz is the tensor's principal value of largest size. A coupling is the size of eQVzz/h, for the isotope's tabulated quadrupole moment Q (Stone, IAEA, INDC(NDS)-0833, 2021). A site's number counts its element's sites in the structure's order.", "The gradient at Ni is less sure than the known error says. In our repeats of gradients over 0.3 × 10²¹ V/m² that passed our other checks, our DFT code's and VASP's sizes differed by over a quarter at 17 of 48 sites of Ni and 12 of 44 of Ir, against 4% of all others.", "The gradients are those of the magnetic state, whose order, uneven filling of the orbitals or slight distortion can give a site a gradient or an asymmetry that the structure's symmetry forbids. Where it makes a site's atoms differ, the largest is given. An NQR line leaves out the hyperfine field of that order, which would split it.", "The remaining notes are on the crystal's structure and ground state.", "r²SCAN can give a metal moments that are too large, or that the real one lacks, and can choose the wrong order."], "caution": "Some of these results are doubtful; see the notes after them.", "values": {"sites": {"Sc1": {"Vzz_1e21_V_per_m2": -0.44, "asymmetry": 0.98, "isotope": "45Sc", "quadrupole_coupling_size_MHz": 2.37, "highest_NQR_line_MHz": 0.454}, "Sc2": {"Vzz_1e21_V_per_m2": 1.83, "asymmetry": 0.9, "Vzz_axis": "along b", "isotope": "45Sc", "quadrupole_coupling_size_MHz": 9.73, "highest_NQR_line_MHz": 1.9}, "Ni": {"Vzz_1e21_V_per_m2": 2.16, "asymmetry": 0.73, "isotope": "61Ni", "quadrupole_coupling_size_MHz": 8.46, "highest_NQR_line_MHz": 4.59}, "Ge": {"Vzz_1e21_V_per_m2": 9.95, "asymmetry": 0.43, "isotope": "73Ge", "quadrupole_coupling_size_MHz": 47.2, "highest_NQR_line_MHz": 7.74}, "Si": {"Vzz_1e21_V_per_m2": 2.52, "asymmetry": 0.96}}}, "structure": {"cell": {"a": 9.828, "b": 3.986, "c": 9.54, "beta": 118.27}, "sites": [["Sc", "4i", -0.0024, 0, 0.1701], ["Sc", "4i", 0.1841, 0, 0.6058], ["Ni", "4i", 0.2717, 0, 0.1304], ["Ge", "4i", 0.4805, 0, 0.6247], ["Si", "4i", 0.357, 0, 0.9332]], "relaxed_in": "r²SCAN", "starting_structure": "a calculated one from the Open Quantum Materials Database"}, "ground_state": {"method": "r²SCAN", "program": "our DFT code", "energy_above_hull_meV_per_atom": 2, "magnetic_order": "ferromagnetic"}, "notes_on_the_results": {"notes": ["At Ni, Ge and Si, a coarser mesh of k-points may change the gradient by up to a quarter, or by 0.04 × 10²¹ V/m² where it is small.", "Where the asymmetry is near 1, Vzz's sign and axis say little."]}, "run_times": {"this_property": ["Our DFT code, r²SCAN single point with electric field gradients, 2 runs (10 atoms, spin-polarised): 90 s (1,200 k-points) and 3.3 min (2,688 k-points) on 16 vCPUs (AMD EPYC)."]}}